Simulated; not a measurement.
{"formula": "Cu3MgNi4O12", "space_group": "Im-3", "property": "magnetic ordering temperature, exchange couplings and magnons", "method": {"name": "r²SCAN linear response, with a classical Monte Carlo", "program": "The DFT code and UppASD 6.0.2"}, "notes": ["The spins are turned slightly, with all the electrons free to relax, and the energy is mapped on E = −Σ J e·e over pairs of unit vectors, so a positive J favours parallel spins.", "The response leaves out the U with which the crystal was relaxed.", "The Curie–Weiss temperature is much rougher than an ordering temperature, and can have the wrong sign where couplings compete.", "A coupling's neighbours are the number of such pairs that an atom of its first site has, on average.", "The remaining notes are on the crystal's structure and ground state.", "r²SCAN+U can choose the wrong magnetic order, or give one to a crystal that really has none."], "caution": "Some of these results are doubtful; see the notes after them.", "values": {"curie_temperature_K": 420, "mean_field_temperature_K": 588, "curie_weiss_temperature_K": 588, "model_keeps_the_order": true, "magnon_bandwidth_meV": 847, "spin_wave_stiffness_meV_Å2": 765, "exchange_stiffness_pJ_per_m": 5.1, "mean_spins_with_what_they_induce_μB": {"Ni": 0.75}, "chief_couplings": [{"pair": "Ni–Ni", "distance_Å": 3.56, "neighbours": 6, "J_meV": 26.0}, {"pair": "Ni–Ni", "distance_Å": 5.03, "neighbours": 12, "J_meV": -0.8}, {"pair": "Ni–Ni", "distance_Å": 7.12, "neighbours": 6, "J_meV": 0.9}]}, "structure": {"cell": {"a": 7.116}, "sites": [["Cu", "6b", 0, 0.5, 0.5], ["Mg", "2a", 0, 0, 0], ["Ni", "8c", 0.25, 0.25, 0.25], ["O", "24g", 0, 0.1721, 0.3054]], "relaxed_in": "r²SCAN+U (U = 3 eV on Cu and 2.4 eV on Ni)", "starting_structure": "a calculated one from the Alexandria database"}, "ground_state": {"method": "r²SCAN+U", "program": "dft", "energy_above_hull_meV_per_atom": 128, "magnetic_order": "ferromagnetic"}, "notes_on_the_results": {"notes": ["An oxide or a halide without a gap is often a false metal, whose couplings can be far from the real crystal's.", "In this calculation it is a metal.", "All of one atom's couplings add up to: Ni +152 meV. The model fades them out between 12 and 24 Å, and each sum is of the faded ones, though the chief couplings are given whole.", "In the model this order is stable against every small turn, so no spiral, canting or other order lies lower.", "Moments this small change their size as they turn, which the model leaves out, so the temperatures may be wrong by a factor of two or more.", "The magnons are from linear spin-wave theory without anisotropy. The higher magnons would be broadened by the electrons' spin flips. The model holds these small moments at a fixed size, so its magnons may be far off.", "The response is on a k-mesh of 512 points, with a smearing of 0.1 eV.", "A metal's distant couplings converge slowly. In our test on 142 metals of up to 16 atoms, by the force theorem, a k-mesh 1.5 times as fine, with the couplings faded out by 36 Å, changed the mean-field temperature by a median 1%. It changed those stiffnesses and magnon speeds that we would give as values by a median 3%, and one in ten by over 14%, and it reversed the order's stability against small turns in 9 of the metals.", "The remaining notes are on the crystal's structure and ground state.", "The crystal comes out as a metal with its U, which suits insulators: a U favours moments, and an order of charges or orbitals that would open a gap can be missed."]}, "run_times": {"this_property": ["r²SCAN single point (20 atoms, 5×5×5 k-mesh, spin-polarised, light settings): 11 s on 4 vCPUs (AMD EPYC).", "r²SCAN single point with exchange couplings (20 atoms, 8×8×8 k-mesh, spin-polarised): 19 min on 4 vCPUs (Intel Xeon).", "UppASD, classical Heisenberg Monte Carlo temperature scan with the model's ground state and spin waves (4 spins and 2,616 couplings per cell, supercells of some thousands of spins): 5.5 min on 2 vCPUs (Intel Xeon).", "Together these used 87 vCPU-minutes."]}}